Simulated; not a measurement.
{"formula": "FeTi5N6", "space_group": "C2/m", "property": "magnetic ground state among collinear orders", "method": {"name": "r²SCAN", "program": "dft", "known_error": "On metals of V to Ni other than oxides and halides in our tests, it told rightly whether a magnet has a net moment or is an antiferromagnet in 82 of 96, made strong magnets' net moments 14% too large on average, and gave moments to 13 of 22 that have no magnetic order. Its competing phases and elements may have used any of our builds. Put on one zero, their energies agreed within 0.13 meV per atom in nine of ten, but about one magnetic run in fifty ended in another state."}, "notes": ["The moments are spins alone, and a site's is that within a sphere whose radius is about 0.4 of its atom's shortest bond.", "A label such as Ti1 counts that element's sites, in the structure's order.", "Moments that are too large can reverse the polarisation's sign, as they do in iron.", "In our tests r²SCAN made most magnetic metals' net moments too large, a few by over half. A weak moment can be several times too large, and even a large one may not be real."], "caution": "Some of these results are doubtful; see the notes after them.", "values": {"magnetic_order": "ferromagnetic", "kind_of_order_is_decided_in_this_method": false, "net_moment_μB_per_formula_unit": 4.06, "magnetisation_T": 0.42, "site_moments_μB": {"Fe": 3.31, "Ti1": 0.09, "Ti3": 0.06, "N1": 0.05, "N2": 0.05}, "spin_polarisation_at_fermi_level_percent": -1, "list_of_orders": [{"order": "spins opposed in half of the Fe–Fe pairs at 5.18 Å and none at 5.98 Å", "energy_meV_per_magnetic_atom": -3.0}, {"order": "parallel spins", "energy_meV_per_magnetic_atom": 0}, {"order": "spins opposed in 1/4 of the Fe–Fe pairs at 5.18 Å and all at 5.98 Å", "energy_meV_per_magnetic_atom": 4.0}, {"order": "spins opposed in 3/4 of the Fe–Fe pairs at 5.18 Å and all at 5.98 Å", "energy_meV_per_magnetic_atom": 10.7}]}, "structure": {"cell": {"a": 5.184, "b": 8.972, "c": 5.185, "beta": 109.52}, "sites": [["Fe", "2a", 0, 0, 0], ["Ti", "2d", 0, 0.5, 0.5], ["Ti", "4g", 0, 0.3348, 0], ["Ti", "4h", 0, 0.1621, 0.5], ["N", "4i", 0.2547, 0, 0.7479], ["N", "8j", 0.2457, 0.3305, 0.7453]], "relaxed_in": "r²SCAN", "starting_structure": "a calculated one from the Alexandria database"}, "ground_state": {"method": "r²SCAN", "program": "dft", "energy_above_hull_meV_per_atom": 34}, "notes_on_the_results": {"notes": ["By their coarse meshes of k-points, the list's energies can be several meV off.", "The polarisation is averaged over about 0.1 eV, and is negative since it favours the minority spin.", "The magnetic order is undecided, since the lowest states are too close to rank with confidence. One of them has opposed spins and no net moment, and the values are for another.", "This is the lowest state found from eight collinear starts. The list's distances and energies, per Fe, are from rougher runs with fewer k-points, on the structure relaxed from parallel spins. With the two compared states relaxed and with the full k-points, the best other state lies 1.3 meV per Fe higher. The list leaves out further states, from +14.8 up."]}}